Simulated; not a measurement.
{"formula": "CsBiSnCl6", "space_group": "P312", "property": "effective masses", "method": {"name": "r²SCAN+rVV10 without spin–orbit coupling or phonons, as the bare bands' conductivity masses, averaged over each edge's carriers at 300 K", "program": "The DFT code and BoltzTraP2 26.3.1"}, "notes": ["A carrier's mass is the harmonic mean over directions.", "The distance to the next band is the least at one k-point, among the states within 0.1 eV of the edge.", "A density-of-states mass gives the effective density of states at 300 K, and can lie under the conductivity mass where a band isn't parabolic.", "Spin–orbit coupling on its heavy atoms can change the masses markedly.", "Coordinates of k are in the reciprocal axes of the conventional cell.", "The remaining notes are on the crystal's structure and ground state.", "Without spin–orbit coupling, the gap in r²SCAN+rVV10 of a compound of Pb, Bi or Po can be far wider than the real one, as it is in PbTe and Bi₂Te₃.", "With spin–orbit coupling a gap in r²SCAN+rVV10 is usually too narrow, so it needn't be nearer the real one than the gap without."], "caution": "Some of these results are doubtful; see the notes after them.", "values": {"electron_mass_mₑ": 0.96, "electron_masses_by_direction_mₑ": {"in the ab plane": 0.77, "along c": 1.9}, "electron_density_of_states_mass_mₑ": 0.95, "effective_density_of_conduction_states_at_300_K_per_cm3": 2.3e+19, "conduction_bottom_at": "A", "distance_to_the_next_conduction_band_eV": 0.56, "hole_mass_mₑ": 17, "hole_masses_by_direction_mₑ": {"in the ab plane": 16, "along c": 20}, "hole_density_of_states_mass_mₑ": 15, "effective_density_of_valence_states_at_300_K_per_cm3": 1.4e+21, "valence_top_at": "near k = (0.67, −0.33, 0.33)", "distance_to_the_next_valence_band_eV": 0.9}, "structure": {"cell": {"a": 7.275, "c": 7.255}, "sites": [["Cs", "1a", 0, 0, 0], ["Bi", "1d", "1/3", "2/3", 0.5], ["Sn", "1f", "2/3", "1/3", 0.5], ["Cl", "6l", 0.0126, 0.3872, 0.2784]], "relaxed_in": "r²SCAN+rVV10", "starting_structure": "a calculated one from the Alexandria database"}, "ground_state": {"method": "r²SCAN+rVV10", "program": "dft", "energy_above_hull_meV_per_atom": 68, "magnetic_order": "none"}, "notes_on_the_results": {"on_the_method": {"known_error": "We have no test on bands as narrow as its holes', whose masses depend strongly on the functional, and whose real carriers often hop as small polarons."}}, "run_times": {"this_property": ["r²SCAN+rVV10 single point with band energies, 3 runs (9 atoms, 4×4×4 k-mesh): from 6 s (bands at 1 k-point) to 27 s (bands at 33 k-points) on 4 vCPUs, summing to 45 s.", "r²SCAN+rVV10 single point with band energies, 3 runs (9 atoms, 4×4×4 k-mesh): from 9 s (bands at 138 k-points) to 16 s (bands at 320 k-points) on 16 vCPUs (AMD EPYC), summing to 40 s.", "BoltzTraP2, band interpolation and Boltzmann transport (9 atoms, 2 bands, 172 irreducible k-points): 2 s on 4 vCPUs (Intel Xeon).", "Together these used 14 vCPU-minutes."]}}